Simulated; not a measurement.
{"formula": "La3Ni4Ga4", "space_group": "I-43m", "property": "plasma frequency and Fermi velocity", "method": {"name": "r²SCAN", "program": "The DFT code and BoltzTraP2 26.3.1", "known_error": "In our tests on 28 metals, its plasma frequencies missed the measured ones by 13% in the median and were mostly too high, most of all in the magnets Fe and FeSn, at 1.7 and 2.6 times the measured."}, "notes": ["BoltzTraP2 interpolated the bands from 256 irreducible k-points. The sums over the Fermi surface are at 300 K, without spin–orbit coupling. The plasma frequency is Drude's, unscreened. All electrons are taken to have one mean free path λ, which isn't calculated. Correlations that make electrons heavier are left out.", "These are the figures of the magnetic order that is given, and can change much with that order."], "caution": "The crystal's structure or ground state is in some doubt; see the notes after the results.", "values": {"plasma_frequency_eV": 2.45, "rms_fermi_velocity_1e5_m_per_s": 2.84, "resistivity_times_mean_free_path_1e-16_ohm_m2": 25.2, "spin_polarisation_of_current_percent": 52}, "structure": {"cell": {"a": 7.469}, "sites": [["La", "6b", 0, 0.5, 0.5], ["Ni", "8c", 0.1204, 0.1204, 0.1204], ["Ga", "8c", 0.3031, 0.3031, 0.3031]], "relaxed_in": "r²SCAN", "starting_structure": "a calculated one from the Alexandria database"}, "ground_state": {"method": "r²SCAN", "program": "dft", "energy_above_hull_meV_per_atom": 23, "magnetic_order": "ferromagnetic"}, "notes_on_the_results": {"notes": ["The mean plasma frequency is 2.14 eV for the majority spin and 1.21 eV for the minority spin, which add in squares. In these sums the two spins have 0.46 and 0.08 states per eV and atom, with root-mean-square velocities of 2.68 and 3.57 × 10⁵ m/s. With one relaxation time, the current's spin polarisation is 52%, in favour of the majority spin.", "The remaining notes are on the crystal's structure and ground state.", "DFT often gives a metal weak moments that the real one lacks, so this one's may not be real."]}, "run_times": {"this_property": ["r²SCAN single point with band energies, 7 runs (11 atoms, 8×8×8 k-mesh, spin-polarised): from 16 s (bands at 47 k-points) to 81 s (bands at 320 k-points) on 16 vCPUs, summing to 5.5 min.", "BoltzTraP2, band interpolation and Boltzmann transport, 4 runs (11 atoms): from 6 s (12 bands, 20 irreducible k-points) to 8 s (12 bands, 256 irreducible k-points) on 4 vCPUs (AMD EPYC), summing to 26 s.", "Together these used 90 vCPU-minutes."]}}